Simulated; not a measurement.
{"formula": "V2SiO4", "space_group": "Fd-3m", "property": "electric field gradients and quadrupole couplings", "method": {"name": "r²SCAN+U (U = 1 eV on V)", "program": "dft", "known_error": "In our tests on 74 crystals, none a known magnet or with a U, 83 quadrupole couplings lay typically 10% from the measured ones, but small ones can be far off, and in four salts with nearly degenerate d orbitals Fe's Mössbauer splittings were mostly 1.6 to 3 times too large."}, "notes": ["The gradients are for atoms at rest. Vzz is the tensor's principal value of largest size. A coupling is the size of eQVzz/h, for the isotope's tabulated quadrupole moment Q (Stone, IAEA, INDC(NDS)-0833, 2021).", "The gradients are those of the magnetic state, whose order, uneven filling of the orbitals or slight distortion can give a site a gradient or an asymmetry that the structure's symmetry forbids. Where it makes a site's atoms differ, the largest is given. An NQR line leaves out the hyperfine field of that order, which would split it.", "The remaining notes are on the crystal's structure and ground state.", "In our tests on oxides, the gap in r²SCAN with a U missed measured ones by 0.5 eV on average, and was about as often too wide as too narrow.", "r²SCAN+U can choose the wrong magnetic order, or give one to a crystal that really has none."], "caution": "The crystal's structure or ground state is in some doubt; see the notes after the results.", "structure": {"origin_choice": 2, "cell": {"a": 8.24}, "sites": [["V", "16c", 0, 0, 0], ["Si", "8b", 0.375, 0.375, 0.375], ["O", "32e", 0.2596, 0.2596, 0.2596]], "relaxed_in": "r²SCAN+U (U = 1 eV on V)", "starting_structure": "a calculated one from the Materials Project"}, "values": {"sites": {"V": {"Vzz_1e21_V_per_m2": 1.21, "asymmetry": 0.03, "Vzz_axis": "along ⟨111⟩", "isotope": "51V", "quadrupole_coupling_size_MHz": 1.52, "highest_NQR_line_MHz": 0.326}, "Si": {"Vzz_1e21_V_per_m2": 0.21, "asymmetry": 0.36}, "O": {"Vzz_1e21_V_per_m2": 6.78, "asymmetry": 0.05, "isotope": "17O", "quadrupole_coupling_size_MHz": 4.2, "highest_NQR_line_MHz": 1.26}}}, "ground_state": {"method": "r²SCAN+U", "program": "dft", "energy_above_hull_meV_per_atom": 0, "magnetic_order": "antiferromagnetic"}, "notes_on_the_results": {"notes": ["Among the atoms of V, Vzz lies along 4 different directions.", "By Löwdin's projections, V's d orbitals hold 3.62 electrons, and dxy + dx²−y² − (dxz + dyz)/2 − dz² is −0.17, with z along the axis of Vzz. These counts move charge from anions to cations, so they compare only between sites with like neighbours, and to about 0.03 electron. A positive imbalance makes Vzz more positive, but uneven p orbitals, which aren't counted, often outweigh it.", "The remaining notes are on the crystal's structure and ground state.", "The crystal's relaxation began in space group Imma with 14 atoms in the primitive cell, and ended within 0.03 Å of the higher symmetry of space group Fd-3m.", "In its magnetic order, a distortion shifts atoms by up to 0.04 Å, which is averaged out in the structure that is given."]}, "run_times": {"this_property": ["r²SCAN+U single point with electric field gradients (28 atoms, 150 k-points, spin-polarised): 51 s on 16 vCPUs (Intel Xeon).", "r²SCAN+U single point (28 atoms, 150 k-points, spin-polarised): 54 s on 16 vCPUs (AMD EPYC).", "Together these used 28 vCPU-minutes."]}}